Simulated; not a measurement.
{"material": "amorphous SiO₂/largely crystalline HfO₂ with an oxide layer of 50% Lu and 50% Pa", "family": "dipole layers between amorphous silica and largely crystalline hafnia", "design": {"dopant": "Lu", "codopant": "Pa", "share": 50}, "added_cations_1e14_per_cm2": {"Lu": 3.63, "Pa": 3.63}, "method": "Learned potentials made this structure. NEP89 quenched the two films, and PET-MAD relaxed them, and then, with every mass set to 25 u, melted the middle of the stack at 5000 K, held it at 3200 K for 4.5 ps, cooled it to 1400 K in 9 ps and then to 100 K, and relaxed it. r²SCAN at 500 eV (PAW, Γ point, dipole correction) then relaxed it for up to 12 steps, towards 0.12 eV/Å. Atoms tagged 0 stayed where the potentials put them, and those tagged 2 moved as one body. The undoped stacks' and crystalline oxides' values were calculated beforehand in the DFT code, with the same PAW files. A threshold shift is the vacuum step of a blank, which is the same stack with a layer of HfO₂, less this stack's.", "check_against_measurements": "This method missed its check: for six elements, differences between mean shifts were 0.32 V off, where 0.25 was allowed and predicting no change gives 0.44. That supports a large change's direction, and not its size. The other quantities are unchecked. No measured shift was compared for Lu. No measured shift was compared for Pa.", "limits": "There is no silicon channel, gate metal or fixed charge, and the layer was put at the interface by hand. The potentials have no explicit long-range electrostatics. PET-MAD's energies favour large dipoles more than r²SCAN's do, so it probably exaggerates differences between layers. The slab's free faces can set its gap. The melt's height is fixed by an assumed volume for each oxide, which the added thickness mostly repeats.", "note": "This is one small glass. Its step scatters from glass to glass by 0.6 to 1.2 V, depending on the layer, so only the mean of many is a prediction. A state's shares are as the DFT code divides it among the atoms, and another division would give other shares.", "zero_of_the_shifts": "The blank only adds HfO₂ to HfO₂, which should shift nothing, yet its vacuum step lies 0.26 ± 0.05 V from that of the stack with no layer, for an unknown cause. So the zero of these shifts is unsure by about that much, and those from the blank were mostly more negative than the measured ones.", "threshold_shift_of_all_cells_V": {"mean": 0.011, "standard_error": 0.061, "cells": 128, "mean_from_the_stack_with_no_layer": 0.276}, "r2SCAN": {"vacuum_step_hafnia_less_silica_eV": -1.105, "slab_gap_eV": 2.405, "highest_filled_state_shares": {"O": 0.94, "Si": 0.02, "Hf": 0.0, "Lu": 0.03, "Pa": 0.0}, "lowest_empty_state_shares": {"O": 0.08, "Si": 0.0, "Hf": 0.0, "Lu": 0.0, "Pa": 0.92}, "threshold_shift_V": -0.313, "largest_force_left_eV_per_angstrom": 0.092, "dopants": {"Lu": {"effective_coordination_number": 5.23, "oxygen_bond_angstrom": 2.227, "share_of_its_oxygens_on_Si": 0.63, "share_of_its_oxygens_on_Hf": 0.42}, "Pa": {"effective_coordination_number": 4.57, "oxygen_bond_angstrom": 2.14, "share_of_its_oxygens_on_Si": 0.42, "share_of_its_oxygens_on_Hf": 0.47}}, "Si_O_Si_bridges": 39, "oxygens_on_one_Si": 18, "O_O_bonds": 0}, "structure_from_the_learned_potentials": {"cell_angstrom": [10.5, 10.5, 30.0], "elements": "O O O O O O Si O O O O O Si Si O O Si O O Si O O Si Si O O O Si O Si Si O O O O O Si O O O Si O O Si Si Si O Si Si Si Si Si O O Si Si O O O O O Si O O Si O O O O O O O Hf O Hf Hf O Hf Hf Hf O Hf O O O O O O O Hf Hf O Hf Hf O O O O Hf O O O Hf O O O O Hf O O O O O Hf O O O Hf Hf Hf O Hf O O O Hf Hf O O O O O O O O O O Hf Hf O O O Hf O O O O O Lu Pa O O O O Lu Lu Pa O O O Lu O O O Pa Pa O O", "tags": "110111010000111101000011111101010110011010100010111110011111100110000001211121212222122121212111212211212112111221112111122221221122122221211122111111111111111111111111", "positions_angstrom": [[8.432, 5.618, 13.482], [1.2, 1.289, 17.181], [5.738, 10.232, 6.536], [5.943, 6.694, 11.828], [2.214, 3.112, 12.493], [4.45, 2.437, 10.328], [6.43, 6.566, 7.765], [3.236, 5.359, 10.783], [1.25, 0.537, 7.65], [0.655, 1.933, 5.529], [3.642, 8.702, 6.975], [6.142, 5.999, 9.286], [1.845, 9.945, 14.29], [6.79, 5.79, 10.725], [10.059, 1.312, 9.316], [3.3, 9.765, 13.631], [0.728, 7.141, 8.166], [3.932, 10.472, 11.044], [9.621, 7.134, 5.619], [8.644, 1.46, 8.504], [10.139, 5.967, 7.923], [3.02, 0.403, 5.856], [6.974, 5.33, 14.298], [3.845, 7.553, 16.731], [9.195, 3.116, 11.758], [6.779, 4.464, 18.718], [1.01, 8.7, 13.594], [8.382, 0.39, 15.744], [0.461, 9.756, 5.424], [3.697, 1.066, 9.852], [0.999, 1.764, 8.686], [6.023, 2.258, 16.285], [2.16, 6.698, 7.513], [1.249, 7.078, 9.697], [6.716, 4.219, 11.067], [4.944, 6.432, 7.05], [1.363, 0.512, 6.033], [7.789, 2.431, 9.488], [5.078, 6.617, 17.274], [7.773, 0.113, 8.278], [4.383, 10.374, 12.621], [8.379, 9.39, 6.107], [7.036, 7.065, 18.888], [7.14, 9.61, 7.164], [4.124, 10.233, 6.914], [3.674, 7.267, 7.685], [1.822, 9.492, 15.864], [10.28, 2.947, 6.514], [2.782, 6.862, 10.314], [6.395, 7.832, 12.939], [2.359, 5.965, 14.867], [1.393, 7.44, 12.669], [6.374, 6.924, 14.381], [0.056, 8.493, 7.57], [9.87, 8.713, 6.117], [7.754, 2.861, 11.08], [2.924, 4.477, 15.161], [5.608, 9.235, 12.81], [3.612, 4.645, 18.867], [2.156, 1.658, 9.786], [5.928, 4.243, 13.686], [9.252, 5.818, 6.567], [8.962, 2.128, 7.052], [8.335, 6.267, 10.858], [8.869, 6.733, 12.32], [9.746, 4.379, 5.923], [3.961, 7.389, 9.28], [6.796, 8.162, 7.828], [7.65, 5.815, 6.972], [4.055, 0.388, 8.407], [0.745, 3.134, 7.829], [4.62, 1.409, 13.136], [5.218, 6.762, 23.046], [8.775, 7.007, 20.846], [7.484, 3.145, 17.289], [8.654, 5.825, 19.059], [5.218, 2.878, 24.519], [6.96, 8.492, 20.438], [3.468, 4.174, 24.149], [10.496, 8.304, 20.431], [1.718, 2.878, 24.522], [6.97, 9.425, 24.147], [10.468, 0.395, 22.761], [6.968, 2.924, 22.565], [5.217, 4.377, 20.758], [5.221, 8.13, 24.517], [5.218, 0.07, 24.571], [8.63, 1.334, 17.079], [3.466, 2.923, 22.564], [1.965, 5.877, 19.061], [3.468, 9.424, 24.147], [8.543, 1.759, 20.928], [6.966, 4.174, 24.149], [10.392, 3.122, 20.547], [7.144, 9.632, 18.503], [3.394, 9.997, 18.732], [3.468, 0.396, 22.757], [3.652, 1.227, 16.061], [8.716, 6.76, 23.047], [10.472, 8.174, 22.561], [1.822, 1.8, 20.883], [8.761, 4.318, 20.444], [10.469, 9.422, 24.148], [1.635, 9.608, 20.566], [3.47, 5.646, 22.76], [0.228, 3.436, 15.042], [5.152, 1.9, 20.89], [1.718, 6.76, 23.045], [1.569, 6.989, 20.899], [1.284, 4.57, 17.428], [6.898, 10.191, 15.796], [8.719, 8.129, 24.518], [8.718, 0.071, 24.576], [6.804, 3.108, 20.512], [4.686, 8.966, 16.669], [8.894, 7.067, 16.851], [10.469, 2.922, 22.567], [8.628, 0.527, 19.161], [1.689, 0.645, 19.128], [3.514, 3.161, 20.384], [10.469, 9.572, 18.576], [5.22, 1.511, 23.046], [3.47, 8.173, 22.562], [1.718, 5.32, 24.572], [5.218, 5.32, 24.574], [5.233, 5.853, 19.295], [1.718, 1.51, 23.049], [8.72, 2.879, 24.522], [5.527, 6.995, 20.967], [10.347, 1.675, 19.212], [8.715, 5.32, 24.575], [6.967, 5.646, 22.759], [1.193, 0.874, 14.056], [6.972, 8.175, 22.562], [1.718, 8.128, 24.516], [6.971, 0.398, 22.759], [1.719, 0.069, 24.574], [3.53, 8.752, 20.515], [10.467, 4.174, 24.151], [2.348, 7.404, 17.462], [1.498, 4.287, 20.297], [8.766, 9.566, 20.578], [8.72, 1.511, 23.05], [10.466, 5.646, 22.761], [9.42, 9.634, 15.767], [5.31, 9.571, 20.582], [3.265, 2.045, 18.658], [0.883, 6.471, 15.452], [6.854, 8.163, 16.881], [4.878, 0.583, 17.445], [6.98, 1.877, 18.872], [2.539, 7.843, 11.588], [9.172, 4.275, 17.786], [7.573, 4.646, 15.665], [10.332, 2.297, 13.346], [9.83, 5.088, 15.977], [2.027, 2.868, 16.357], [3.606, 7.111, 19.448], [8.002, 8.072, 12.711], [0.013, 6.809, 18.868], [6.438, 2.082, 14.004], [6.947, 1.849, 12.009], [2.083, 6.088, 13.283], [10.431, 6.935, 12.186], [0.297, 8.33, 16.735], [3.926, 3.659, 11.974], [8.526, 1.405, 14.464], [3.479, 7.072, 15.224]]}, "structure_after_r2SCAN": {"cell_angstrom": [10.5, 10.5, 30.0], "elements": "O O O O O O Si O O O O O Si Si O O Si O O Si O O Si Si O O O Si O Si Si O O O O O Si O O O Si O O Si Si Si O Si Si Si Si Si O O Si Si O O O O O Si O O Si O O O O O O O Hf O Hf Hf O Hf Hf Hf O Hf O O O O O O O Hf Hf O Hf Hf O O O O Hf O O O Hf O O O O Hf O O O O O Hf O O O Hf Hf Hf O Hf O O O Hf Hf O O O O O O O O O O Hf Hf O O O Hf O O O O O Lu Pa O O O O Lu Lu Pa O O O Lu O O O Pa Pa O O", "tags": "110111010000111101000011111101010110011010100010111110011111100110000001211121212222122121212111212211212112111221112111122221221122122221211122111111111111111111111111", "positions_angstrom": [[8.436, 5.791, 13.428], [1.28, 2.036, 17.304], [5.738, 10.232, 6.536], [5.926, 6.798, 11.763], [2.49, 3.435, 12.67], [4.488, 2.484, 10.256], [6.43, 6.566, 7.765], [3.27, 5.44, 10.847], [1.25, 0.537, 7.65], [0.655, 1.933, 5.529], [3.642, 8.702, 6.975], [6.142, 5.999, 9.286], [1.622, 10.285, 14.007], [6.801, 5.867, 10.717], [10.063, 1.294, 9.302], [3.159, 10.085, 13.563], [0.728, 7.141, 8.166], [3.942, 10.552, 11.022], [9.621, 7.134, 5.619], [8.644, 1.46, 8.504], [10.139, 5.967, 7.923], [3.02, 0.403, 5.856], [7.017, 5.564, 14.298], [3.928, 8.3, 16.779], [9.26, 3.388, 11.702], [6.804, 5.27, 18.799], [0.871, 8.987, 13.365], [8.422, 1.074, 15.909], [0.461, 9.756, 5.424], [3.707, 1.119, 9.82], [0.999, 1.764, 8.686], [6.013, 2.923, 16.491], [2.16, 6.698, 7.513], [1.246, 7.072, 9.696], [6.699, 4.29, 11.084], [4.944, 6.432, 7.05], [1.363, 0.512, 6.033], [7.823, 2.438, 9.539], [5.134, 7.347, 17.328], [7.773, 0.113, 8.278], [4.358, 10.525, 12.602], [8.379, 9.39, 6.107], [7.06, 7.888, 18.969], [7.14, 9.61, 7.164], [4.124, 10.233, 6.914], [3.674, 7.267, 7.685], [1.469, 10.053, 15.627], [10.28, 2.947, 6.514], [2.78, 6.907, 10.323], [6.364, 7.96, 12.861], [2.418, 6.66, 15.045], [1.354, 7.66, 12.614], [6.339, 7.096, 14.289], [0.056, 8.493, 7.57], [9.87, 8.713, 6.117], [7.826, 2.96, 11.112], [3.062, 5.27, 15.557], [5.527, 9.341, 12.823], [3.645, 5.412, 18.949], [2.17, 1.703, 9.769], [6.035, 4.382, 13.775], [9.252, 5.818, 6.567], [8.962, 2.128, 7.052], [8.337, 6.354, 10.804], [8.865, 6.876, 12.249], [9.746, 4.379, 5.923], [3.961, 7.389, 9.28], [6.796, 8.162, 7.828], [7.65, 5.815, 6.972], [4.055, 0.388, 8.407], [0.745, 3.134, 7.829], [4.712, 1.548, 13.073], [5.256, 7.609, 23.139], [8.814, 7.825, 20.905], [7.477, 3.894, 17.404], [8.682, 6.625, 19.093], [5.256, 3.725, 24.612], [6.987, 9.302, 20.527], [3.506, 5.021, 24.242], [10.544, 9.112, 20.538], [1.756, 3.726, 24.615], [7.008, 10.272, 24.24], [10.506, 1.242, 22.854], [7.006, 3.771, 22.658], [5.253, 5.212, 20.849], [5.259, 8.977, 24.61], [5.256, 0.918, 24.664], [8.643, 2.057, 17.205], [3.504, 3.77, 22.657], [1.997, 6.628, 19.18], [3.506, 10.272, 24.24], [8.592, 2.598, 21.031], [7.004, 5.021, 24.242], [10.416, 3.929, 20.629], [7.155, 10.452, 18.528], [3.383, 10.726, 18.816], [3.506, 1.243, 22.85], [3.72, 1.881, 16.262], [8.754, 7.608, 23.14], [10.51, 9.022, 22.654], [1.868, 2.615, 20.972], [8.805, 5.142, 20.536], [10.507, 10.269, 24.241], [1.691, 10.411, 20.728], [3.508, 6.494, 22.853], [0.485, 4.002, 15.203], [5.194, 2.732, 21.0], [1.756, 7.607, 23.138], [1.61, 7.802, 20.992], [1.245, 5.305, 17.624], [6.856, 11.044, 15.764], [8.757, 8.976, 24.611], [8.756, 0.918, 24.669], [6.853, 3.955, 20.618], [4.778, 9.71, 16.779], [8.922, 7.592, 17.014], [10.507, 3.769, 22.66], [8.649, 1.358, 19.28], [1.725, 1.396, 19.252], [3.563, 3.952, 20.492], [10.606, 10.302, 18.686], [5.258, 2.358, 23.14], [3.508, 9.021, 22.655], [1.756, 6.167, 24.665], [5.256, 6.167, 24.667], [5.26, 6.658, 19.372], [1.756, 2.358, 23.142], [8.758, 3.727, 24.615], [5.53, 7.849, 21.045], [10.386, 2.428, 19.338], [8.753, 6.167, 24.668], [7.005, 6.494, 22.852], [0.932, 1.124, 13.546], [7.01, 9.022, 22.654], [1.756, 8.976, 24.609], [7.009, 1.246, 22.852], [1.757, 0.917, 24.668], [3.578, 9.528, 20.593], [10.505, 5.021, 24.244], [2.42, 8.191, 17.505], [1.545, 5.098, 20.441], [8.79, 10.379, 20.645], [8.758, 2.359, 23.143], [10.504, 6.494, 22.854], [9.156, 10.144, 16.152], [5.348, 10.405, 20.587], [3.342, 2.802, 18.762], [0.924, 7.136, 15.63], [7.008, 8.942, 16.966], [4.97, 1.293, 17.647], [7.005, 2.661, 19.027], [2.532, 7.959, 11.539], [9.187, 4.936, 17.949], [7.681, 5.141, 15.727], [10.42, 2.878, 13.413], [9.95, 5.621, 16.117], [2.209, 3.633, 16.639], [3.625, 7.881, 19.524], [7.969, 8.215, 12.594], [0.078, 7.618, 18.952], [6.466, 2.206, 14.14], [7.077, 2.01, 12.147], [2.082, 6.498, 13.486], [10.44, 7.012, 12.153], [0.32, 8.946, 16.929], [4.171, 3.763, 11.905], [8.684, 2.001, 14.6], [3.511, 7.838, 15.27]]}, "run_times": ["melt and quench of 2 cells with the learned potential PET-MAD, 64 runs (168 atoms): 2,762 to 5,632 s each on 4 vCPUs (AMD EPYC, Intel Xeon).", "r²SCAN relaxation, 128 runs (168 atoms): 359 to 2,607 s each on 16 vCPUs (AMD EPYC, Intel Xeon).", "HSE06 single point, 4 runs (168 atoms): 468 to 1,078 s each on 16 vCPUs (AMD EPYC, Intel Xeon)."]}